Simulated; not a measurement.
{"material": "amorphous Ti₆₃Bi₁₅Si₁₃Nb₉ oxide", "family": "optical oxide films and glasses", "design": {"base": "Ti", "second": "Si", "second_percent": 13, "third": "Nb", "third_percent": 9, "fourth": "Bi", "fourth_percent": 15}, "nominal_atomic_percent": {"Bi": 5.05, "Nb": 3.03, "O": 66.33, "Si": 4.38, "Ti": 21.21}, "method": "One cell of this glass, which learned potentials quenched from the melt and DFT then relaxed. One cell's values scatter about the glass's. Springs kept the hot anions from pairing. So fast a quench leaves more disorder than a real glass has, and the composition may really crystallise or unmix. VASP then calculated the cells in r²SCAN+rVV10 at one k-point, without spin. A cell counts as relaxed if no force is over 0.15 eV/Å. A learned potential proposes how the ions follow a strain or a field, and directions in which it slides are pinned. That can leave one cell's modulus a fifth too high. The moduli are Voigt's averages, an upper bound. Neighbours are counted within 1.32 times the cation's usual distance to its three nearest anions, and their means are over the cations. The mean bond length averages each kind of bond's median. The formation energy is from the elements' crystals and molecules, whose runs had their own cutoff and k-meshes, with no correction. The electrons' responses are plain r²SCAN's. ε∞ and the Born charges are from our DFT code, by perturbation theory on a 3×3×3 mesh, and the ions' part of κ from its r²SCAN+rVV10 forces at one k-point. For the charges and the ions' part, our DFT code first relaxed each cell's atoms and volume again, in r²SCAN+rVV10. ε∞, the other values and any relaxed structure shown are of the cells as VASP had relaxed them. The spectrum is VASP's, of independent electrons on a 2×2×2 mesh, with the empty bands raised by HSE06's shift. Tauc's line is fitted where α is 30,000 to 200,000 per cm, and no gap is given where it ends well below the cells' lowest transitions. The index is at 633 nm, from our DFT code's ε∞, with that spectrum's dispersion.", "check_against_measurements": {"summary": "Against measurements on dense films and bulk glasses of oxides and oxynitrides, this method's mean error, and its root-mean-square error in a change, were: density 1% low and 5% (45 cases); Young's modulus 18% low and 21% (29 cases); index 1% high and 3% (34 cases); dielectric constant κ 3% low and 37% (76 cases); Tauc gap 13% low and 23% (31 cases, and 1 with no value). Over amorphous materials of all sorts, they were 1% high and 2% for 50 bond lengths, and 1% high and 13% for 53 coordination numbers. No formation energy or thermal conductivity was compared. Those cases had ε∞, the Born charges and the forces from VASP, so the index and κ with our DFT code's haven't been compared with measurements.", "properties": {"density": {"bar": "met", "least_change_taken_as_resolved": "12%"}, "Young's modulus": {"bar": "missed, with an error in a change of 21% (23% among films), against a bar of 11% and 64% for predicting no change", "least_change_taken_as_resolved": "26%"}, "refractive index": {"bar": "missed, with an error in a change of 4.1% among films, against a bar of 3.5% and 19% for predicting no change", "least_change_taken_as_resolved": "7%"}, "dielectric constant κ": {"bar": "missed, with an error in a change of 37% (45% among films), against a bar of 15% and 90% for predicting no change", "least_change_taken_as_resolved": "57%"}, "Tauc gap": {"bar": "missed, with an error in a change of 23%, against a bar of 9% and 39% for predicting no change", "least_change_taken_as_resolved": "26%"}, "mean bond length": {"bar": "missed, with an error in a change of 2.7% among films, against a bar of 2% and 22% for predicting no change", "least_change_taken_as_resolved": "4%"}, "mean coordination number": {"bar": "missed, with an error in a change of 13% (15% among films), against a bar of 10% and 69% for predicting no change", "least_change_taken_as_resolved": "17%"}}}, "atoms_in_the_cell": {"Bi": 5, "Nb": 3, "O": 65, "Si": 4, "Ti": 21}, "density_g_per_cm3": 4.578, "youngs_modulus_gpa": 89.488, "mean_coordination": 5.364, "mean_bond_length_angstrom": 1.965, "formation_energy_ev_per_atom": -2.961, "static_dielectric_constant": 24.537, "refractive_index": 2.262, "tauc_gap_ev": 4.045, "bulk_modulus_gpa": 74.987, "shear_modulus_gpa": 34.389, "electronic_dielectric_constant": 4.84, "hse06_gap_between_levels_at_gamma_ev": 4.133, "failures": [], "structure_from_the_learned_potential": {"cubic_cell_side_angstrom": 10.807, "positions_angstrom": {"Bi": [[4.314, 4.785, 6.086], [9.752, 5.813, 8.5], [2.174, 1.838, 1.908], [1.766, 7.781, 6.361], [4.816, 7.937, 1.154]], "Nb": [[1.45, 5.761, 0.49], [7.633, 9.182, 7.324], [6.127, 3.143, 9.65]], "O": [[8.15, 6.39, 4.007], [7.838, 4.545, 6.543], [1.919, 1.756, 8.892], [0.941, 1.19, 5.964], [3.519, 6.17, 0.521], [7.465, 10.014, 2.996], [6.68, 2.367, 8.014], [10.73, 5.378, 10.414], [2.573, 3.44, 6.645], [2.388, 4.148, 1.531], [3.863, 1.163, 6.275], [3.33, 6.704, 7.969], [3.906, 9.106, 10.132], [0.316, 7.588, 8.432], [0.186, 10.591, 2.288], [8.839, 4.94, 1.459], [3.35, 9.059, 2.393], [7.48, 9.381, 9.188], [3.421, 0.836, 0.385], [5.974, 5.664, 1.413], [5.677, 10.252, 0.635], [2.759, 0.691, 3.833], [7.36, 4.449, 10.01], [7.287, 8.774, 5.165], [8.466, 10.526, 0.723], [3.564, 7.924, 5.075], [5.912, 1.138, 3.048], [4.955, 10.005, 4.795], [5.947, 6.35, 5.718], [9.32, 9.722, 6.961], [5.834, 7.773, 3.349], [6.451, 1.848, 0.078], [2.193, 3.246, 4.031], [6.634, 10.78, 6.622], [1.369, 9.921, 9.392], [3.661, 5.597, 3.255], [0.279, 1.146, 10.774], [10.119, 8.892, 10.528], [5.592, 3.27, 5.284], [2.299, 4.774, 9.529], [7.42, 3.662, 3.421], [7.203, 1.674, 4.837], [10.102, 4.488, 3.89], [5.538, 8.633, 7.195], [4.646, 3.963, 10.63], [0.114, 3.987, 7.968], [9.831, 6.486, 5.899], [10.632, 2.492, 2.148], [4.962, 3.323, 2.735], [8.396, 6.922, 10.079], [3.242, 9.425, 7.401], [1.378, 9.279, 4.688], [1.542, 7.595, 10.74], [0.805, 6.035, 2.257], [7.608, 7.808, 1.388], [7.882, 7.288, 7.367], [10.397, 0.704, 8.325], [4.904, 4.373, 8.177], [5.268, 6.921, 9.588], [9.767, 8.138, 3.441], [9.58, 0.005, 4.741], [4.837, 0.353, 8.913], [8.327, 1.855, 1.898], [9.053, 2.142, 6.534], [1.319, 6.127, 4.759]], "Si": [[6.149, 2.689, 3.764], [0.661, 8.505, 9.739], [4.418, 10.667, 10.425], [0.824, 0.652, 9.328]], "Ti": [[7.705, 8.079, 3.255], [7.861, 6.192, 5.874], [5.383, 7.995, 5.122], [2.42, 1.925, 5.375], [6.949, 0.591, 1.502], [7.616, 5.835, 0.55], [10.238, 6.266, 4.164], [3.179, 9.679, 3.98], [1.72, 3.472, 8.286], [4.421, 4.692, 1.723], [10.607, 9.727, 3.825], [4.31, 8.148, 8.509], [9.07, 3.578, 2.635], [4.657, 10.651, 7.131], [7.387, 2.769, 6.413], [1.99, 4.985, 3.406], [9.933, 0.936, 1.349], [8.363, 8.774, 10.669], [4.089, 5.47, 9.48], [6.713, 10.707, 4.564], [10.063, 0.692, 6.53]]}}, "structure_relaxed_by_dft": {"cubic_cell_side_angstrom": 10.809, "positions_angstrom": {"Bi": [[4.326, 4.798, 6.086], [9.733, 5.781, 8.492], [2.155, 1.849, 1.893], [1.794, 7.792, 6.4], [4.767, 7.962, 1.185]], "Nb": [[1.45, 5.738, 0.473], [7.655, 9.183, 7.32], [6.145, 3.146, 9.655]], "O": [[8.134, 6.395, 4.016], [7.784, 4.512, 6.549], [1.952, 1.736, 8.885], [0.937, 1.211, 5.992], [3.53, 6.158, 0.491], [7.492, 10.024, 2.986], [6.647, 2.338, 8.03], [10.733, 5.332, 10.415], [2.586, 3.456, 6.65], [2.414, 4.139, 1.508], [3.862, 1.18, 6.274], [3.344, 6.727, 7.951], [3.886, 9.096, 10.131], [0.307, 7.554, 8.429], [0.147, 10.609, 2.331], [8.865, 4.973, 1.486], [3.315, 9.098, 2.428], [7.454, 9.368, 9.185], [3.419, 0.83, 0.37], [5.978, 5.671, 1.383], [5.669, 10.238, 0.633], [2.741, 0.713, 3.855], [7.401, 4.435, 10.019], [7.29, 8.799, 5.16], [8.459, 10.54, 0.695], [3.567, 7.927, 5.066], [5.902, 1.123, 3.051], [4.954, 10.027, 4.808], [5.944, 6.36, 5.708], [9.359, 9.718, 7.005], [5.84, 7.801, 3.348], [6.431, 1.851, 0.103], [2.2, 3.275, 4.038], [6.666, 10.802, 6.609], [1.363, 9.895, 9.349], [3.683, 5.63, 3.21], [0.362, 1.111, 0.014], [10.117, 8.893, 10.522], [5.574, 3.244, 5.277], [2.305, 4.79, 9.499], [7.388, 3.679, 3.385], [7.235, 1.685, 4.811], [10.064, 4.47, 3.914], [5.547, 8.651, 7.166], [4.655, 3.971, 10.602], [0.113, 3.948, 7.97], [9.824, 6.404, 5.922], [10.627, 2.5, 2.138], [4.937, 3.302, 2.717], [8.386, 6.929, 10.063], [3.249, 9.44, 7.373], [1.366, 9.327, 4.748], [1.537, 7.58, 10.742], [0.802, 5.997, 2.252], [7.641, 7.804, 1.396], [7.89, 7.293, 7.341], [10.389, 0.748, 8.373], [4.927, 4.387, 8.164], [5.289, 6.935, 9.558], [9.766, 8.146, 3.504], [9.55, 0.022, 4.785], [4.862, 0.308, 8.902], [8.324, 1.852, 1.899], [9.033, 2.146, 6.568], [1.321, 6.152, 4.75]], "Si": [[6.134, 2.684, 3.749], [0.653, 8.485, 9.733], [4.413, 10.658, 10.416], [0.85, 0.64, 9.339]], "Ti": [[7.718, 8.09, 3.255], [7.852, 6.157, 5.87], [5.386, 8.014, 5.122], [2.417, 1.947, 5.385], [6.95, 0.582, 1.486], [7.634, 5.835, 0.551], [10.236, 6.243, 4.179], [3.161, 9.714, 4.026], [1.726, 3.459, 8.287], [4.434, 4.678, 1.694], [10.59, 9.747, 3.876], [4.343, 8.167, 8.502], [9.058, 3.576, 2.638], [4.676, 10.66, 7.106], [7.357, 2.729, 6.42], [2.019, 5.012, 3.406], [9.923, 0.934, 1.344], [8.357, 8.766, 10.66], [4.1, 5.487, 9.458], [6.727, 10.721, 4.556], [10.062, 0.707, 6.571]]}}, "run_times": ["r²SCAN response to a field in our DFT code, 8 runs (98 to 101 atoms): 29 to 36 s each on one H100.", "r²SCAN+rVV10 relaxation in our DFT code, 4 runs (98 to 101 atoms): 49 to 175 s each on 8 vCPUs (AMD EPYC, Intel Xeon).", "r²SCAN+rVV10 force constants in our DFT code, along moves proposed by the learned potential PET-MAD-S 1.6, 4 runs (98 to 101 atoms): 170 to 213 s each on 8 vCPUs (AMD EPYC, Intel Xeon)."]}